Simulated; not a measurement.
{"fragment": "Cu(vtms)", "formula": "CuSiC5H12", "abbreviations": {"vtms": "vinyltrimethylsilane, SiC5H12"}, "face": "Cu(111)", "about": "Part of a network of reactions for the thermal atomic layer deposition of Cu on itself. The slab was cut from the crystal at rev-vdW-DF2's lattice (a = 3.608 Å), and is 6.2 Å thick, with its lowest 50% of atoms held. In rev-vdW-DF2's tests of this slab with Cl, CO and an adatom, a finer k-mesh than the energies' moved an energy of adsorption by up to 0.02 eV (1.4%), a wider cell (where the site was the same) by 0.03 eV (2.2%), and more held layers by 0.04 eV (3.0%), where the percentages are of those energies' mean size.", "method": "Plane-wave PAW DFT. rev-vdW-DF2 made the structures and vibrations, from starts that learned potentials proposed, and r²SCAN+rVV10, optB88-vdW and RPBE are single points on those structures. optB88-vdW is close kin to rev-vdW-DF2, so their agreement shows little, and RPBE has no dispersion, so it binds large fragments too weakly. A star marks what is adsorbed. Each fragment is alone in its cell on a clean face, where a film that grows is crowded and rough. Energies are electronic, with no zero-point energy unless they say so. The slab is Cu64, with its lowest 32 atoms held, in a cell of 0.90 nm² by 27.5 Å, with a dipole correction. Its k-mesh is 2×2 shifted for structures and 4×4 shifted for energies, which are extrapolated from a Gaussian smearing of 0.2 eV. Each energy had a search for lower electronic states. rev-vdW-DF2's also tested for a magnet, and the other methods have spin only where it found one. Free molecules and solids were relaxed in rev-vdW-DF2 too, in cells and meshes of their own, and each method has one cutoff for them and the slab. Atoms count as bonded within 1.22 times the sum of their covalent radii plus 0.1 Å, and hollows of different stacking aren't told apart. Wavenumbers are with the slab held still, so by the reduced mass the stretch of a bond to one of its atoms is too low, by up to about half where that atom is much the lighter.", "search": "The learned potential PET-MAD relaxed 112 starts, which were made by docking it at random sites. It then tried 96 changes to the lowest. Another learned potential relaxed 144 more starts. DFT relaxed 5 of the proposed structures.", "known_errors": ["Against 9 binding energies of H, O and small molecules on Ru, Rh and Ir, derived from measurements, the mean absolute error was 0.33 eV (29% of the mean size) in rev-vdW-DF2, 0.49 (43%) in r²SCAN+rVV10, 0.33 (29%) in optB88-vdW and 0.29 (25%) in RPBE. In rev-vdW-DF2, all of them were too strong. RPBE's error is mostly that of NH₃ and two alkanes, which it binds too weakly or not at all. In rev-vdW-DF2, 7 differences between them of over 0.2 eV (0.61 on average) were 25% off, and 100% had the right sign. So rev-vdW-DF2 missed our pass mark (0.2 eV and 25%, with differences under 50% off and 85% right in sign). Trends between faces are barely tested. No measured case had a halogen, a precursor or a large ligand, or was on Mo or a compound.", "In all 26 whole reactions that were checked against tabulated enthalpies (of metal halides, carbonyls and RuO₄), all four methods put the way from the gaseous precursor to the film too far uphill, by a mean 1.6 to 1.9 eV a molecule (47% to 57% of the mean size). Their spread doesn't show this error, and how it's shared among the steps is unknown.", "A random 75 early fragments were searched again, about three times as hard and from another seed. In rev-vdW-DF2 that found a state over 0.1 eV lower (3% of a mean formation energy) in 6 of them, by at most 0.8 eV. The larger ones among them had had about 50 to 65 starts on PET-MAD, where later ones have 112."], "first_starts_that_became_something_else_on_PET-MAD": {"Cu* + vtms*": 1}, "formation_energy_eV": {"reaction": "Cu(solid) + 5 CH4(g) + SiH4(g) → Cu(vtms)* + 6 H2(g)", "rev-vdW-DF2": 2.63, "r²SCAN+rVV10": 2.81, "optB88-vdW": 2.45, "RPBE": 3.86, "range": "1.41 eV, 48% of their mean size (0.36 eV without RPBE)", "signs": "agree"}, "in_rev-vdW-DF2": {"bonded": "Cu to 3 Cu", "bonds_to_the_slab_Å": {"Cu1–Cu(s)": [2.42, 2.43, 2.44]}, "own_bonds_Å": {"Cu1–C2": 2.07, "Cu1–C5": 2.08, "C2–C5": 1.38, "C5–Si7": 1.89, "Si7–C8": 1.89, "Si7–C12": 1.88, "Si7–C16": 1.88}, "bader_charge_e": 0.21, "bader_charges_e": {"Cu1": 0.24, "C2": -0.12, "C5": -0.73, "Si7": 2.79, "C8": -0.69, "C12": -0.73, "C16": -0.73}, "work_function_eV": {"clean": 5.02, "with_it": 4.0}, "d_band_centre_of_the_bonded_atoms_when_clean_eV": -2.44, "largest_move_of_a_slab_atom_Å": 0.03, "wavenumbers_cm-1": "26 28 43 48 50 76 94 111 133 139 157 167 174 197 206 224 317 347 376 556 592 644 663 676 684 744 750 831 833 838 925 954 999 1227 1232 1235 1243 1343 1391 1392 1396 1404 1410 1416 1493 2913 2914 2937 2981 2982 2984 3005 3006 3008 3011 3017 3088", "structure_Å": "Cu1 0.00 0.00 1.91; C2 0.56 0.80 3.74; H3 0.15 1.82 3.75; H4 1.65 0.74 3.73; C5 -0.23 -0.32 3.96; H6 -1.31 -0.13 4.11; Si7 0.41 -2.04 4.41; C8 0.33 -2.13 6.29; H9 0.67 -3.12 6.64; H10 -0.70 -1.98 6.66; H11 0.97 -1.37 6.76; C12 2.18 -2.24 3.83; H13 2.57 -3.22 4.13; H14 2.85 -1.47 4.26; H15 2.26 -2.17 2.73; C16 -0.71 -3.35 3.67; H17 -0.42 -4.35 4.02; H18 -0.66 -3.35 2.57; H19 -1.77 -3.18 3.95; Cu(s) 0.03 -1.49 -0.01; Cu(s) -1.26 0.74 -0.01; Cu(s) 1.32 0.74 0.00"}, "run_times": ["a search for a fragment's poses with the learned potential PET-MAD (83 atoms): 873 s on 16 vCPUs (AMD EPYC).", "relaxations with a learned potential, and not DFT (83 atoms): 33 s on one shared H100.", "rev-vdW-DF2 relaxation of a slab, 6 runs (64 to 83 atoms): 33 to 445 s each on 16 vCPUs (AMD EPYC, Intel Xeon).", "rev-vdW-DF2 single point on a slab, with a search for lower electronic states, 3 runs (64 to 83 atoms): 21 to 641 s each on 16 vCPUs (AMD EPYC).", "r²SCAN+rVV10 single point on a slab, with a search for lower electronic states, 2 runs (64 to 83 atoms): 326 to 349 s each on 16 vCPUs (AMD EPYC, Intel Xeon).", "optB88-vdW single point on a slab, with a search for lower electronic states, 2 runs (64 to 83 atoms): 103 to 155 s each on 16 vCPUs (AMD EPYC, Intel Xeon).", "RPBE single point on a slab, with a search for lower electronic states, 2 runs (64 to 83 atoms): 81 to 87 s each on 16 vCPUs (AMD EPYC, Intel Xeon).", "rev-vdW-DF2 force constants of an adsorbate by finite differences in the DFT code, 4 runs (83 atoms): 496 to 1,004 s each on 16 vCPUs (AMD EPYC, Intel Xeon)."]}